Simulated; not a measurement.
{"formula": "MgIrSi", "space_group": "Pnma", "property": "electric field gradients and quadrupole couplings", "method": {"name": "r²SCAN", "program": "dft", "known_error": "These runs use's own PAW data, which differ from the ground state's."}, "notes": ["The gradients are for atoms at rest. Vzz is the tensor's principal value of largest size. A coupling is the size of eQVzz/h, for the isotope's tabulated quadrupole moment Q (Stone, IAEA, INDC(NDS)-0833, 2021).", "Spin–orbit coupling is left out, which can move the gradients at and beside Ir. In our tests it moved some heavy elements' by next to nothing, and Bi's in Bi₂Se₃ by over half."], "caution": "Some of these results are doubtful; see the notes after them.", "values": {"sites": {"Mg": {"Vzz_1e21_V_per_m2": -1.31, "asymmetry": 0.14, "isotope": "25Mg", "quadrupole_coupling_size_MHz": 6.32, "highest_NQR_line_MHz": 1.89}, "Ir": {"Vzz_1e21_V_per_m2": 8.52, "asymmetry": 0.34, "Vzz_axis": "along b", "isotope": "191Ir", "quadrupole_coupling_size_MHz": 168, "highest_NQR_line_MHz": 85.7}, "Si": {"Vzz_1e21_V_per_m2": 4.01, "asymmetry": 0.33}}}, "structure": {"cell": {"a": 6.585, "b": 4.016, "c": 6.973}, "sites": [["Mg", "4c", 0.0116, 0.25, 0.1696], ["Ir", "4c", 0.1582, 0.25, 0.5488], ["Si", "4c", 0.297, 0.25, 0.8683]], "relaxed_in": "r²SCAN", "starting_structure": "a calculated one from the Open Quantum Materials Database"}, "ground_state": {"method": "r²SCAN", "program": "dft", "energy_above_hull_meV_per_atom": 0, "magnetic_order": "none"}, "notes_on_the_results": {"notes": ["By Löwdin's projections in the DFT code, Ir's d orbitals hold 8.31 electrons, and dxy + dx²−y² − (dxz + dyz)/2 − dz² is +0.06, with z along the axis of Vzz. These counts move charge from anions to cations, so they compare only between sites with like neighbours, and to about 0.03 electron. A positive imbalance makes Vzz more positive, but uneven p orbitals, which aren't counted, often outweigh it.", "The gradient at Ir is less sure than the known error says.", "At Mg and Si, a coarser mesh of k-points may change the gradient by up to a quarter, or by 0.04 × 10²¹ V/m² where it is small."]}, "run_times": {"this_property": ["r²SCAN single point with electric field gradients (12 atoms, 1,008 k-points): 65 s on 4 vCPUs (Intel Xeon).", "r²SCAN single point with electric field gradients on a coarser k-mesh as a check (12 atoms, 504 k-points): 22 s on 4 vCPUs (Intel Xeon).", "r²SCAN single point (12 atoms, 504 k-points): 10 s on 16 vCPUs (AMD EPYC).", "Together these used 8.5 vCPU-minutes."]}}